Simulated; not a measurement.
{"fragment": "H2O", "formula": "H2O", "covered_by": "C6H6*, 3 in the cell, or 1.7 a nm²", "abbreviations": {"C6H6": "benzene, C6H6"}, "face": "Mo(110)", "about": "Part of a network of reactions for the thermal atomic layer deposition of Mo on itself. The slab was cut from the crystal at rev-vdW-DF2's lattice (a = 3.149 Å), and is 6.7 Å thick, with its lowest 50% of atoms held. In rev-vdW-DF2's tests of this slab with Cl, CO and an adatom, a finer k-mesh than the energies' moved an energy of adsorption by up to 0.03 eV (1.5%), a wider cell (where the site was the same) by 0.02 eV (0.8%), and more held layers by 0.02 eV (0.9%), where the percentages are of those energies' mean size. ", "method": "Plane-wave PAW DFT in our DFT code. rev-vdW-DF2 made the structures and vibrations, from starts that learned potentials proposed, and r²SCAN+rVV10, optB88-vdW and RPBE are single points on those structures. optB88-vdW is close kin to rev-vdW-DF2, so their agreement shows little. RPBE has no dispersion, so it binds large fragments too weakly, to the slab and to each other. A star marks what is adsorbed. Energies are electronic, with no zero-point energy unless they say so. PET-MAD ran with D3 dispersion. The slab is Mo100, with its lowest 50 atoms held, in a cell of 1.75 nm² by 22.5 Å, with a dipole correction. Its k-mesh is 2×2 shifted for structures and 3×3 for energies, which are extrapolated from a Gaussian smearing of 0.2 eV. Each energy had a search for lower electronic states. rev-vdW-DF2's also tested for a magnet, and the other methods have spin only where it found one. In a bond or a structure the slab's atoms are marked (s) and the layer's (l), and z is from the slab's highest atom under the layer alone. Atoms count as bonded within 1.22 times the sum of their covalent radii plus 0.1 Å, and hollows of different stacking aren't told apart. Wavenumbers are with the slab held still, so by the reduced mass the stretch of a bond to one of its atoms is too low, by up to about half where that atom is much the lighter. The layer is held still too, so the stretch of a heavy atom's bond to one of its light atoms can be several times too low. The layer's copies are spectators, and whatever the equation names is added to them. Every structure has that same count, which stay whole on the slab but are arranged anew, and its energy is taken against the layer alone, as its own search arranged it, which needn't be the lowest way. What is added can squeeze the spectators into the rest of a small cell, which can cost more than on a wide face at this coverage. Only a metal atom that is added, bare or in a complex, may bond to spectators, and not if one of its ligands is their like. Any other bond to one counts as another species, and so as another step. Whether such a layer would form, or last at a process's temperature, isn't tested here.", "the_layer_alone_in_rev-vdW-DF2": {"copies_by_their_bonds": {"C to 1 Mo (×3); C to 2 Mo (×2); C to 3 Mo": 3}}, "known_errors": ["Against 9 binding energies of H, O and small molecules on Ru, Rh and Ir, derived from measurements, the mean absolute error was 0.33 eV (29% of the mean size) in rev-vdW-DF2, 0.49 (43%) in r²SCAN+rVV10, 0.33 (29%) in optB88-vdW and 0.29 (25%) in RPBE. In rev-vdW-DF2, all of them were too strong. RPBE's error is mostly that of NH₃ and two alkanes, which it binds too weakly or not at all. In rev-vdW-DF2, 7 differences between them of over 0.2 eV (0.61 on average) were 25% off, and 100% had the right sign. So rev-vdW-DF2 missed our pass mark (0.2 eV and 25%, with differences under 50% off and 85% right in sign). Trends between faces are barely tested. No measured case had a halogen, a precursor or a large ligand, or was on Mo or a compound.", "That check is of clean faces. Among spectators only two values were checked, water's binding among O on Ru and CO's barrier to burning among O on Rh (with 0.44 of a layer, against the measured 0.5), and the mean absolute error was 0.18 eV (20% of the mean size) in rev-vdW-DF2, 0.33 (37%) in r²SCAN+rVV10, 0.18 (21%) in optB88-vdW and 0.27 (30%) in RPBE. These are too few for a pass.", "A lower arrangement may exist. A fragment that is no step's reactant has seldom had such a start.", "Of 161 random states and tops on covered faces, a search twice as long from another seed found one lower by over 0.1 eV for 29 (18%), by 1.12 eV at most, and only a higher one for 25. It found one for 1 of the 2 that had none.", "In 14 random cases with no spin in the narrower cells, VASP's r²SCAN+rVV10 gave the saddles' heights over their two ends within 0.008 eV of this program's on average (1.0% of their mean size), and 0.04 eV at worst."], "search": "The learned potential PET-MAD relaxed 73 starts, and then 32 changes to the lowest. Another learned potential relaxed the lowest again. DFT relaxed 4 of the proposed structures.", "reaction": "H2O(g) → H2O*", "its_energy_eV": {"covered": {"rev-vdW-DF2": -0.63, "r²SCAN+rVV10": -0.72, "optB88-vdW": -0.65, "RPBE": -0.11, "range": "0.61 eV, 116% of their mean size (0.09 eV without RPBE)", "signs": "agree"}, "clean": {"rev-vdW-DF2": -0.68, "r²SCAN+rVV10": -0.79, "optB88-vdW": -0.69, "RPBE": -0.29}}, "rise_from_the_clean_face_eV": {"rev-vdW-DF2": 0.05, "r²SCAN+rVV10": 0.07, "optB88-vdW": 0.04, "RPBE": 0.18, "range": "0.14 eV, of values near zero (0.03 eV without RPBE)", "signs": "agree"}, "in_rev-vdW-DF2": {"bonded": "O to 1 Mo", "bonded_on_the_clean_face": "O to 1 Mo", "bonds_to_the_slab_Å": {"O1–Mo(s)": [2.37]}, "own_bonds_Å": {"O1–H2": 0.99, "O1–H3": 0.99}, "bader_charge_e": -0.08, "bader_charges_e": {"O1": -1.16, "H2": 0.54, "H3": 0.54}, "work_function_eV": {"the_layer_alone": 3.73, "with_it": 3.71}, "wavenumbers_cm-1": "78 111 216 228 467 533 1523 3369 3432", "to_the_nearest_spectators_Å": ["O1–H(l) 2.97", "H2–H(l) 3.17", "O1–H(l) 3.24"], "structure_Å": "O1 0.00 0.00 2.27; H2 0.45 0.88 2.30; H3 0.75 -0.65 2.30; Mo(s) -0.30 0.06 -0.08; H(l) -2.37 -1.75 2.61; H(l) -0.95 3.72 2.46; H(l) -3.22 0.30 2.14"}, "notes": ["Some of the clean face's values are from a cell of another width."], "run_times": ["a search for a fragment's layers with the learned potential PET-MAD (172 atoms): 2,164 s on 16 vCPUs (Intel Xeon).", "anneals by molecular dynamics, and relaxations with a learned potential, and not DFT (136 atoms): 90 s on one shared H100.", "relaxations with a learned potential, and not DFT, 2 runs (136 to 139 atoms): 2 s each on one shared H100.", "rev-vdW-DF2 relaxation of a slab in our DFT code, 8 runs (136 to 139 atoms): 220 to 1,024 s each on 16 vCPUs (AMD EPYC, Intel Xeon).", "rev-vdW-DF2 single point on a slab in our DFT code, with a search for lower electronic states, 4 runs (136 to 139 atoms): 117 to 1,660 s each on 16 vCPUs (AMD EPYC, Intel Xeon).", "a search for a fragment's poses with the learned potential PET-MAD (103 atoms): 180 s on 16 vCPUs (Intel Xeon).", "a search for a fragment's poses among spectators with the learned potential PET-MAD (139 atoms): 363 s on 16 vCPUs (Intel Xeon).", "r²SCAN+rVV10 single point on a slab in our DFT code, with a search for lower electronic states, 2 runs (136 to 139 atoms): 258 s each on 16 vCPUs (AMD EPYC).", "optB88-vdW single point on a slab in our DFT code, with a search for lower electronic states, 2 runs (136 to 139 atoms): 184 to 295 s each on 16 vCPUs (Intel Xeon).", "RPBE single point on a slab in our DFT code, with a search for lower electronic states, 2 runs (136 to 139 atoms): 91 to 116 s each on 16 vCPUs (AMD EPYC, Intel Xeon).", "rev-vdW-DF2 force constants of an adsorbate by finite differences in our DFT code (139 atoms): 1,339 s on 16 vCPUs (Intel Xeon)."]}